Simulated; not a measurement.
{"formula": "Sr3ScRhO6", "space_group": "R-3c", "property": "vacancy", "of": {"defect": "Sr vacancy", "charge": 0}, "method": {"name": "r²SCAN supercell, relaxed in a fixed cell", "program": "dft", "known_error": "In 25 pure metals the vacancy's energy was 0.3 eV from the measured one on average and up to 1.1 eV off, and five vacancies other than O's in compounds with a gap were 0.2 to 1.1 eV too low; no alloy or metallic compound was checked, and of magnetic compounds only two oxides, whose O vacancies were 0.3 and 0.9 eV too high."}, "notes": ["It is in a supercell of 88 atoms that repeats every 11.0 Å.", "In the compound the chemical potential of Sr is at most its element's, and wherever it is lower, the vacancy costs less by as much.", "Only the neutral defect was calculated, though in a crystal with a gap a charged one may cost less.", "The remaining notes are on the crystal's structure and ground state.", "In our tests on compounds of Rh, Ir, Pd, Pt or Au with oxygen or a halogen, the gap in r²SCAN was typically 30 to 50% narrower than HSE06's, which may itself be too wide."], "caution": "Some of these results are doubtful; see the notes after them.", "structure": {"cell": {"a": 9.681, "c": 11.036}, "sites": [["Sr", "18e", 0.3695, 0, 0.25], ["Sc", "6a", 0, 0, 0.25], ["Rh", "6b", 0, 0, 0], ["O", "36f", 0.0206, 0.1733, 0.381]], "relaxed_in": "r²SCAN", "starting_structure": "a calculated one from the Materials Project"}, "values": {"formation_energy_with_its_atom_put_in_its_element_eV": 6.67, "the_same_with_no_atom_moved_eV": 7.88, "element_as": "fcc Sr (space group Fm-3m, ferromagnetic in r²SCAN, unlike the real metal; the moments lower that metal by about 8 meV per Sr atom)", "change_of_net_moment_muB": null}, "ground_state": {"method": "r²SCAN", "program": "dft", "energy_above_hull_meV_per_atom": 0, "magnetic_order": "none"}, "notes_on_the_results": {"notes": ["Relaxing moves the nearest atoms: 8 O by 0.07 to 0.18 Å outwards.", "It has no moment. A state with 2.0 μB lies 0.06 eV lower in this cell. It was set aside, since it lies higher once each has its estimated correction for band filling. That estimate is rough for such a vacancy, so its moment is unsure. The crystal's gap in r²SCAN is 2.76 eV, and the vacancy leaves 2.0 holes in the valence band or near it. Electrons or holes crowd the band of so small a cell, and an estimate of that, 0.34 eV, has been taken off the energy. Even so, the vacancy's energy can lie 0.5 eV from a lone one's.", "Many real oxides, nitrides and halides trap a hole on one or two anions beside a cation's vacancy, and a functional without exact exchange tends to spread it. So such a vacancy's empty levels may lie much deeper in the gap, and nothing here shows that it is a shallow acceptor.", "A learned potential (PET-OMat) gave DFT its first guess, and found no other low minimum by pushing the atoms around this vacancy. Four further starting structures for DFT had a new bond between two of the vacancy's anions. Those gave no clearly lower form. Also relaxed: the same site from a starting structure with bonded anions, 3.45 eV higher (its largest move is O's 1.18 Å and its shortest new contact is O–O at 1.46 Å)."]}, "run_times": {"this_property": ["The learned potential PET-OMat, relaxations of a supercell with a vacancy (87 atoms, 1 defect position): 45 s on 16 vCPUs (AMD EPYC).", "r²SCAN relaxation in a fixed cell, 10 runs (4 k-points): from 24 s (87 atoms, 4 steps) to 99 s (87 atoms, spin-polarised, 7 steps) on 16 vCPUs (AMD EPYC), summing to 10 min.", "r²SCAN single point, 12 runs (87 atoms): from 22 s (4 k-points) to 76 s (3×3×3 k-mesh) on 16 vCPUs (AMD EPYC), summing to 7.8 min.", "r²SCAN single point, 2 runs (22 atoms): 9 s (16 k-points) and 16 s (108 k-points) on 4 vCPUs (AMD EPYC).", "Together these used 5.1 vCPU-hours.", "Its runs, timed or not, include those on the perfect crystal, but not any shared ones behind its element's energy."]}}